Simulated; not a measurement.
{"title": "The resistivity that dilute Cl adds to Al2Sc", "method": "Plane-wave PAW DFT in our DFT code, at 570 eV with a Fermi–Dirac smearing of 0.1 eV. In a small cell of 96 sites, r²SCAN relaxed each defect from one or more shaken starts with no symmetry, and the lowest end was searched for lower electronic and magnetic states in each functional but LAK, which is run without spin, and only where r²SCAN finds no moment. A moment that gains under 0.01 eV is dropped. That form, and up to two within 0.2 eV of it, were then relaxed with their symmetry held in a large cell of 192 sites at the crystal's own lattice, which chose between them. The resistivity is that of a lone defect in the infinite metal, to all orders in the large cell's self-consistent potential (on 3×3×3 k-points), and is averaged over its equivalent sites and orientations. One at.% is one defect for each 100 of the crystal's atoms. PBEsol, RPBE and LAK take the same structure, scaled to their own volume of the crystal. It's the cold, dilute limit, with no phonons, clusters or Kondo effect, and with no spin–orbit coupling unless that is named.", "our tests": "In our r²SCAN tests on about ten symmetric defects in six good metals, a denser mesh or a smearing of 0.04 eV changed the resistivity by at most 2%, and a cell of half the size by at most 4% (or 5% for one very weak scatterer). On 28 impurities' places, about twice as many fresh starts of the same kinds found nothing lower by more than about 0.01 eV, but other kinds of start often did. The functionals' spread is no bound on the error. Every guest between the sites also had a separate search, which began with it in a host atom's place. That found a lower form for about one in twelve, all in compounds, and their records give that form or tell of it. About half of all the guests between the sites also had a wider search in VASP, which led to a form lower than ours for about 4% of them, so some of the rest probably have one too. Where H, B, C, N, O, F, P, S, Cl or Ar stands for a host atom, it was also searched from farther off that site. That found a lower form or pair at about one site in five, as their records say. Other guests had that search only in a few roomy hosts. About 600 of the searched sites also had a wider search in VASP, which led to a still lower form or pair at about 4% of them, so some of the rest probably have one too.", "lab check": "This method passed its lab check on elemental metals. The main method differed from the measured residual resistivities of 67 solutes and vacancies, in 12 elemental metals, by 30% on average, where our limit for passing is 35%. The 6 vacancies were off by a factor of 1.6 on average (5 too high), and the 12 solutes in cobalt by a factor of 1.6 on average (11 too low). The worst was a magnetic solute, too low by a factor of 4.9 in r²SCAN, but within a quarter in three other functionals. The main method differed from 6 less certain values, among them Ru's only two, by a factor of 2.3 on average. We found no measurement for Rh, Ir or a compound.", "host": {"formula": "Al2Sc", "structure": "C15", "space group": "Fd-3m (227)", "a, b and c in r²SCAN, Å": [7.557, 7.557, 7.557]}, "defects": [{"defect": "Cl between the sites", "the added resistivity in the dilute limit, in µΩ·cm per at.%, as a mean over directions": {"r²SCAN": 32.0, "PBEsol": 32.8, "RPBE": 32.4, "LAK": 31.5}, "the methods' range, as % of their mean": 4, "that resistivity from the small cell, in r²SCAN": {"relaxed": 32.0}, "the relaxed defect, in r²SCAN": {"nearest atoms' distances from it, Å (and those of their sites in the perfect crystal)": ["2 Al at 2.26 (1.71)", "1 Sc at 2.32 (1.77)", "2 Sc at 2.61 (2.67)"], "largest move of a host atom, Å": 0.55, "swelling of the crystal at a fixed number of sites, Å³, from the stress": 24.9}, "search": {"starts": 4, "of which ended in this form": 4}}, {"defect": "Cl on the Sc site", "the added resistivity in the dilute limit, in µΩ·cm per at.%, as a mean over directions": {"r²SCAN": 30.0, "PBEsol": 29.6, "RPBE": 30.2, "LAK": 30.6}, "the methods' range, as % of their mean": 3, "that resistivity from the small cell, in r²SCAN": {"relaxed": 30.1, "with the host's atoms left on their sites": 24.1}, "the relaxed defect, in r²SCAN": {"nearest atoms' distances from it, Å (and those of their sites in the perfect crystal)": ["4 Sc at 3.02 (3.27)", "12 Al at 3.26 (3.13)"], "largest move of a host atom, Å": 0.25, "swelling of the crystal at a fixed number of sites, Å³, from the stress": 6.6}, "search": {"starts": 2, "of which ended in this form": 2}}, {"defect": "Cl bound to a vacancy on the Al site", "the added resistivity in the dilute limit, in µΩ·cm per at.%, as a mean over directions": {"r²SCAN": 28.1, "PBEsol": 27.9, "RPBE": 28.1, "LAK": 28.4}, "the methods' range, as % of their mean": 2, "that resistivity from the small cell, in r²SCAN": {"relaxed": 27.7, "with the host's atoms left on their sites": 25.9}, "the relaxed defect, in r²SCAN": {"nearest atoms' distances from it, Å (and those of their sites in the perfect crystal)": ["1 Al at 2.42 (2.17)", "1 Sc at 2.43 (2.16)", "2 Sc at 2.75 (2.76)", "2 Al at 2.79 (2.64)"], "largest move of a host atom, Å": 0.27, "distance from the site's middle, Å": 1.02, "swelling of the crystal at a fixed number of sites, Å³, from the stress": 9.1}, "search": {"starts": 2, "of which ended in this form": 2}}], "where it sits": {"about": "Each place's energy over the lowest one's, in eV, with any host atom that it replaces returned to the crystal. Vibrations are left out, and this doesn't say how much dissolves. The energies depend on the host's chemical potentials, and are given at the two outer bounds, where one of its own point defects costs nothing. A compound that forms a second phase first can stop an eV or more short of either. A functional is left out if those defects lack it, or if in it they would form by themselves. A place that is lowest at both bounds is lowest at any composition, and otherwise these don't settle it.", "at the bound that is rich in Al": {"between the sites": {"r²SCAN": 1.66, "PBEsol": 1.44, "RPBE": 1.67}, "on the Sc site": {"r²SCAN": 0.0, "PBEsol": 0.0, "RPBE": 0.0}, "bound to a vacancy on the Al site": {"r²SCAN": 1.24, "PBEsol": 1.02, "RPBE": 1.17}}, "at the bound that is rich in Sc": {"between the sites": {"r²SCAN": 1.48, "PBEsol": 1.37, "RPBE": 1.42}, "on the Sc site": {"r²SCAN": 1.94, "PBEsol": 1.84, "RPBE": 1.6}, "bound to a vacancy on the Al site": {"r²SCAN": 0.0, "PBEsol": 0.0, "RPBE": 0.0}}, "halfway between those": {"between the sites": {"r²SCAN": 0.94, "PBEsol": 0.89, "RPBE": 0.96}, "on the Sc site": {"r²SCAN": 0.35, "PBEsol": 0.41, "RPBE": 0.22}, "bound to a vacancy on the Al site": {"r²SCAN": 0.0, "PBEsol": 0.0, "RPBE": 0.0}}}, "series": ["The resistivity of Cl between the sites in conductors for wiring", "The resistivity of foreign atoms between the sites of Al2Sc", "The resistivity of Cl in place of an atom in conductors for wiring", "The resistivity of foreign atoms on the Sc site of Al2Sc", "The resistivity of foreign atoms on the Al site of Al2Sc"], "structures, in r²SCAN": {"crystal": {"primitive vectors, Å": [[0.0, 3.7787, 3.7787], [3.7787, 0.0, 3.7787], [3.7787, 3.7787, 0.0]], "atoms, Å": ["Sc 3.7787 3.7787 3.7787", "Sc 5.668 5.668 5.668", "Al 0.9447 0.9447 0.9447", "Al 0.9447 2.834 2.834", "Al 2.834 0.9447 2.834", "Al 2.834 2.834 0.9447"], "supercell, in primitive vectors": [[-2, 2, -2], [2, -2, -2], [-2, -2, 2]]}, "Cl between the sites": {"place in the crystal, Å": [3.779, 3.779, 2.011], "nearest atoms, from there": ["Cl 0 0 0", "Al 1.227 1.227 -1.45", "Al -1.227 -1.227 -1.45", "Sc 0 0 2.316", "Sc 1.847 -1.847 -0.091", "Sc -1.847 1.847 -0.091", "Al 1.029 2.908 0.82", "Al 2.908 1.029 0.82", "Al -2.908 -1.029 0.82", "Al -1.029 -2.908 0.82", "Al -0.942 0.942 -3.017", "Al 0.942 -0.942 -3.017", "Al -2.829 0.929 2.733", "Al -0.929 2.829 2.733", "Al 0.929 -2.829 2.733", "Al 2.829 -0.929 2.733", "Sc 0.011 3.801 -2.017", "Sc -0.011 -3.801 -2.017", "Sc -3.801 -0.011 -2.017", "Sc 3.801 0.011 -2.017", "Al 2.961 2.961 -1.002", "Al -2.961 -2.961 -1.002", "Sc -1.93 -1.93 3.68", "Sc 1.93 1.93 3.68", "Sc -1.932 -1.932 -4.016", "Sc 1.932 1.932 -4.016"]}, "Cl on the Sc site": {"place in the crystal, Å": [3.779, 3.779, 3.779], "nearest atoms, from there": ["Cl 0 0 0", "Sc 1.743 -1.743 -1.743", "Sc -1.743 1.743 -1.743", "Sc -1.743 -1.743 1.743", "Sc 1.743 1.743 1.743", "Al -2.935 1.011 1.011", "Al -1.011 1.011 2.935", "Al -1.011 2.935 1.011", "Al 1.011 -2.935 1.011", "Al 1.011 -1.011 2.935", "Al 2.935 -1.011 1.011", "Al 1.011 1.011 -2.935", "Al 1.011 2.935 -1.011", "Al 2.935 1.011 -1.011", "Al -2.935 -1.011 -1.011", "Al -1.011 -2.935 -1.011", "Al -1.011 -1.011 -2.935"]}, "Cl bound to a vacancy on the Al site": {"place in the crystal, Å": [0.945, 0.945, 0.945], "nearest atoms, from there": ["Cl -0.463 0.786 -0.463", "Al 1.836 -0.058 1.836", "Al 0.014 -1.921 -1.859", "Al -1.859 -1.921 0.014", "Al 0.116 1.958 2.003", "Al 2.003 1.958 0.116", "Al -2.031 -0.178 -2.031", "Sc 0.912 0.963 -2.836", "Sc -2.836 0.963 0.912", "Sc 2.897 -0.983 -0.952", "Sc -0.952 -0.983 2.897", "Sc 0.97 -2.896 0.97", "Sc -0.998 3.092 -0.998", "Al -1.893 1.885 3.756", "Al 3.756 1.885 -1.893", "Al 1.877 3.778 -1.87", "Al -1.87 3.778 1.877", "Al 1.891 -1.887 -3.763", "Al -3.763 -1.887 1.891", "Al -3.782 1.88 -1.906", "Al -1.906 1.88 -3.782", "Al 1.896 -1.901 3.786", "Al 3.786 -1.901 1.896", "Al 1.905 -3.795 -1.893", "Al -1.893 -3.795 1.905", "Sc -0.948 -0.939 -4.71", "Sc -4.71 -0.939 -0.948"]}}, "run_times": ["r²SCAN relaxation of the perfect crystal in our DFT code (6 atoms): 9 s on 8 vCPUs (AMD EPYC).", "r²SCAN relaxations from several starts, without symmetry, in our DFT code, 3 runs (96 to 97 atoms): 1,724 to 2,079 s each on 16 vCPUs (AMD EPYC 9755, Intel Xeon, Intel Xeon 6975P-C).", "r²SCAN search for lower electronic states in our DFT code, 3 runs (96 to 97 atoms): 545 to 938 s each on 16 vCPUs (Intel Xeon, Intel Xeon 6975P-C).", "PBEsol stresses of the perfect crystal, for its volume, in our DFT code (6 atoms): 17 s on 8 vCPUs (AMD EPYC).", "PBEsol search for lower electronic states in our DFT code, 3 runs (96 to 97 atoms): 160 to 214 s each on 16 vCPUs (AMD EPYC, AMD EPYC 9R45).", "RPBE stresses of the perfect crystal, for its volume, in our DFT code (6 atoms): 19 s on 8 vCPUs (AMD EPYC).", "RPBE search for lower electronic states in our DFT code, 3 runs (96 to 97 atoms): 171 to 698 s each on 16 vCPUs (AMD EPYC, Intel Xeon).", "r²SCAN relaxation in our DFT code, 3 runs (192 to 193 atoms): 196 to 218 s each on 16 vCPUs (AMD EPYC, AMD EPYC 9755).", "r²SCAN residual resistivity in our DFT code, 8 runs (96 to 193 atoms): 62 to 871 s each on 16 vCPUs (AMD EPYC, AMD EPYC 9755, AMD EPYC 9R45, Intel Xeon, Intel Xeon 6975P-C).", "PBEsol residual resistivity in our DFT code, 3 runs (192 to 193 atoms): 344 to 571 s each on 16 vCPUs (AMD EPYC 9755, Intel Xeon).", "RPBE residual resistivity in our DFT code, 3 runs (192 to 193 atoms): 243 to 748 s each on 16 vCPUs (Intel Xeon, Intel Xeon 6975P-C).", "LAK stresses of the perfect crystal, for its volume, in our DFT code (6 atoms): 20 s on 8 vCPUs (AMD EPYC).", "LAK residual resistivity in our DFT code, 3 runs (192 to 193 atoms): 291 to 505 s each on 16 vCPUs (AMD EPYC, Intel Xeon, Intel Xeon 6975P-C).", "r²SCAN single point on the perfect supercell in our DFT code, 2 runs (96 to 192 atoms): 17 to 24 s each on 16 vCPUs (AMD EPYC).", "PBEsol single point on the perfect supercell in our DFT code (192 atoms): 25 s on 16 vCPUs (Intel Xeon).", "RPBE single point on the perfect supercell in our DFT code (192 atoms): 22 s on 16 vCPUs (AMD EPYC).", "r²SCAN stresses of the perfect crystal, for its volume, in our DFT code (6 atoms): 17 s on 8 vCPUs (AMD EPYC)."]}